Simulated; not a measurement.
{"series": "On the fivefold site of the (01-12) face of a trifluoride of corner-sharing octahedra, HCOOH hands one HCOO to a metal atom, and leaves with one of the surface's halogen atoms", "what_changes": "the compound", "about": "These values are gathered from the members' own records, and the series may have further members that aren't given here. A pair of members is compared in the methods that have both. The methods disagree on it if two put it in opposite orders, each by more than any stated margin, and it's otherwise too close to tell if one is within that margin. Signs are counted likewise. A percentage is null where the mean size is within the margin. Agreement between methods doesn't show that they're right.", "quantities": [{"quantity": "the barrier from the lowest earlier minimum on the surface to the saddle, in eV", "methods_and_checks": ["A model of a step in thermal atomic layer etching. Materials and reagents are varied systematically, so this pair needn't be a known or workable etch. A star marks what is bound to the surface. Each gas is the one written molecule, though some would condense or form dimers, as those of Al and Ga do strongly. Plane-wave PAW DFT on slabs in the DFT code, with no zero-point terms. A learned potential proposed the structures, r²SCAN+rVV10 converged them, and any other method is a single point on those. This sort missed our check against the temperatures at which chlorosilanes begin to exchange Cl for F on fluoride powders, which tests only an order. Over 14 cases, the path's highest point over the free reagent in r²SCAN+rVV10 put 16 of 22 like pairs (73%) in the measured order, where the mark was 75% and chance gives 50%. No other reagent or sort of surface was tested. Si(CH₃)₄, which doesn't react, lay above SiCl₄ on 5 of the 5 fluorides that have both values, where the mark was 5 of 6. No single step's measured barrier was found. RPBE has no dispersion term, so can put a state that dispersion binds, as it does a large adsorbed molecule, far too high. The methods' agreement is therefore also counted without it. A search with twice the effort and another seed led DFT to a highest saddle or a product over 0.1 eV lower in 8 of 28 repeated cases (by up to 1.19 eV), and to another sort of outcome in 3. On bare oxides alone, it found a lower one in 4 of 7. "], "members": [{"member": "AlF₃", "note": "F* + HCOOH → HCOO* + HF. H goes to a terminal F that isn't bonded to that Al atom. A learned potential found a lower route with no saddle. Its own record lists a doubt.", "r²SCAN+rVV10": 1.74, "HSE06-D3(BJ)": 1.78, "rev-vdW-DF2": 1.66, "RPBE": 1.75, "ωB97M-V": 1.74}, {"member": "GaF₃", "note": "F* + HCOOH → HCOO* + HF. H goes to a terminal F that isn't bonded to that Ga atom. A learned potential found a lower route with no saddle. Its own record lists a doubt.", "r²SCAN+rVV10": 1.28, "HSE06-D3(BJ)": 1.36, "rev-vdW-DF2": 1.22, "RPBE": 1.34, "ωB97M-V": 1.33}], "agreement": {"margin": 0.03, "all methods but RPBE": {"on_each_member's_sign": {"agree": 2, "disagree": 0}, "on_each_pair's_order": {"agree": 1, "disagree": 0}}, "all methods": {"on_each_member's_sign": {"agree": 2, "disagree": 0}, "on_each_pair's_order": {"agree": 1, "disagree": 0}}, "HSE06-D3(BJ) against r²SCAN+rVV10": {"on_each_member's_sign": {"agree": 2, "disagree": 0}, "on_each_pair's_order": {"agree": 1, "disagree": 0}, "mean_difference": 0.06, "mean_absolute_difference_as_percent_of_the_mean_size": 4.0, "mean_absolute_difference_in_changes_between_members_as_percent_of_their_mean_size": 8.7}, "rev-vdW-DF2 against r²SCAN+rVV10": {"on_each_member's_sign": {"agree": 2, "disagree": 0}, "on_each_pair's_order": {"agree": 1, "disagree": 0}, "mean_difference": -0.07, "mean_absolute_difference_as_percent_of_the_mean_size": 4.6, "mean_absolute_difference_in_changes_between_members_as_percent_of_their_mean_size": 4.3}, "ωB97M-V against r²SCAN+rVV10": {"on_each_member's_sign": {"agree": 2, "disagree": 0}, "on_each_pair's_order": {"agree": 1, "disagree": 0}, "mean_difference": 0.025, "mean_absolute_difference_as_percent_of_the_mean_size": 1.7, "mean_absolute_difference_in_changes_between_members_as_percent_of_their_mean_size": 10.9}, "RPBE against r²SCAN+rVV10": {"on_each_member's_sign": {"agree": 2, "disagree": 0}, "on_each_pair's_order": {"agree": 1, "disagree": 0}, "mean_difference": 0.035, "mean_absolute_difference_as_percent_of_the_mean_size": 2.3, "mean_absolute_difference_in_changes_between_members_as_percent_of_their_mean_size": 10.9}}}, {"quantity": "the largest rise on the whole way from the reactants to the products, any desorption included, in eV", "methods_and_checks": ["A model of a step in thermal atomic layer etching. Materials and reagents are varied systematically, so this pair needn't be a known or workable etch. A star marks what is bound to the surface. Each gas is the one written molecule, though some would condense or form dimers, as those of Al and Ga do strongly. Plane-wave PAW DFT on slabs in the DFT code, with no zero-point terms. A learned potential proposed the structures, r²SCAN+rVV10 converged them, and any other method is a single point on those. This sort missed our check against the temperatures at which chlorosilanes begin to exchange Cl for F on fluoride powders, which tests only an order. Over 14 cases, the path's highest point over the free reagent in r²SCAN+rVV10 put 16 of 22 like pairs (73%) in the measured order, where the mark was 75% and chance gives 50%. No other reagent or sort of surface was tested. Si(CH₃)₄, which doesn't react, lay above SiCl₄ on 5 of the 5 fluorides that have both values, where the mark was 5 of 6. No single step's measured barrier was found. RPBE has no dispersion term, so can put a state that dispersion binds, as it does a large adsorbed molecule, far too high. The methods' agreement is therefore also counted without it. A search with twice the effort and another seed led DFT to a highest saddle or a product over 0.1 eV lower in 8 of 28 repeated cases (by up to 1.19 eV), and to another sort of outcome in 3. On bare oxides alone, it found a lower one in 4 of 7. "], "members": [{"member": "AlF₃", "note": "F* + HCOOH → HCOO* + HF. H goes to a terminal F that isn't bonded to that Al atom. A learned potential found a lower route with no saddle. Its own record lists a doubt.", "r²SCAN+rVV10": 1.74, "HSE06-D3(BJ)": 1.78, "rev-vdW-DF2": 1.66, "RPBE": 1.75, "ωB97M-V": 1.74}, {"member": "GaF₃", "note": "F* + HCOOH → HCOO* + HF. H goes to a terminal F that isn't bonded to that Ga atom. A learned potential found a lower route with no saddle. Its own record lists a doubt.", "r²SCAN+rVV10": 1.48, "HSE06-D3(BJ)": 1.36, "rev-vdW-DF2": 1.22, "RPBE": 1.34, "ωB97M-V": 1.33}], "agreement": {"margin": 0.03, "all methods but RPBE": {"on_each_member's_sign": {"agree": 2, "disagree": 0}, "on_each_pair's_order": {"agree": 1, "disagree": 0}}, "all methods": {"on_each_member's_sign": {"agree": 2, "disagree": 0}, "on_each_pair's_order": {"agree": 1, "disagree": 0}}, "HSE06-D3(BJ) against r²SCAN+rVV10": {"on_each_member's_sign": {"agree": 2, "disagree": 0}, "on_each_pair's_order": {"agree": 1, "disagree": 0}, "mean_difference": -0.04, "mean_absolute_difference_as_percent_of_the_mean_size": 5.0, "mean_absolute_difference_in_changes_between_members_as_percent_of_their_mean_size": 61.5}, "rev-vdW-DF2 against r²SCAN+rVV10": {"on_each_member's_sign": {"agree": 2, "disagree": 0}, "on_each_pair's_order": {"agree": 1, "disagree": 0}, "mean_difference": -0.17, "mean_absolute_difference_as_percent_of_the_mean_size": 10.6, "mean_absolute_difference_in_changes_between_members_as_percent_of_their_mean_size": 69.2}, "ωB97M-V against r²SCAN+rVV10": {"on_each_member's_sign": {"agree": 2, "disagree": 0}, "on_each_pair's_order": {"agree": 1, "disagree": 0}, "mean_difference": -0.075, "mean_absolute_difference_as_percent_of_the_mean_size": 4.7, "mean_absolute_difference_in_changes_between_members_as_percent_of_their_mean_size": 57.7}, "RPBE against r²SCAN+rVV10": {"on_each_member's_sign": {"agree": 2, "disagree": 0}, "on_each_pair's_order": {"agree": 1, "disagree": 0}, "mean_difference": -0.065, "mean_absolute_difference_as_percent_of_the_mean_size": 4.7, "mean_absolute_difference_in_changes_between_members_as_percent_of_their_mean_size": 57.7}}}, {"quantity": "the saddle's energy from the gas, in eV", "methods_and_checks": ["A model of a step in thermal atomic layer etching. Materials and reagents are varied systematically, so this pair needn't be a known or workable etch. A star marks what is bound to the surface. Each gas is the one written molecule, though some would condense or form dimers, as those of Al and Ga do strongly. Plane-wave PAW DFT on slabs in the DFT code, with no zero-point terms. A learned potential proposed the structures, r²SCAN+rVV10 converged them, and any other method is a single point on those. This sort missed our check against the temperatures at which chlorosilanes begin to exchange Cl for F on fluoride powders, which tests only an order. Over 14 cases, the path's highest point over the free reagent in r²SCAN+rVV10 put 16 of 22 like pairs (73%) in the measured order, where the mark was 75% and chance gives 50%. No other reagent or sort of surface was tested. Si(CH₃)₄, which doesn't react, lay above SiCl₄ on 5 of the 5 fluorides that have both values, where the mark was 5 of 6. No single step's measured barrier was found. RPBE has no dispersion term, so can put a state that dispersion binds, as it does a large adsorbed molecule, far too high. The methods' agreement is therefore also counted without it. A search with twice the effort and another seed led DFT to a highest saddle or a product over 0.1 eV lower in 8 of 28 repeated cases (by up to 1.19 eV), and to another sort of outcome in 3. On bare oxides alone, it found a lower one in 4 of 7. "], "members": [{"member": "AlF₃", "note": "F* + HCOOH → HCOO* + HF. H goes to a terminal F that isn't bonded to that Al atom. A learned potential found a lower route with no saddle. Its own record lists a doubt.", "r²SCAN+rVV10": -0.44, "HSE06-D3(BJ)": -0.24, "rev-vdW-DF2": -0.23, "RPBE": 0.58, "ωB97M-V": -0.35}, {"member": "GaF₃", "note": "F* + HCOOH → HCOO* + HF. H goes to a terminal F that isn't bonded to that Ga atom. A learned potential found a lower route with no saddle. Its own record lists a doubt.", "r²SCAN+rVV10": -0.68, "HSE06-D3(BJ)": -0.42, "rev-vdW-DF2": -0.42, "RPBE": 0.44, "ωB97M-V": -0.57}], "agreement": {"margin": 0.03, "all methods but RPBE": {"on_each_member's_sign": {"agree": 2, "disagree": 0}, "on_each_pair's_order": {"agree": 1, "disagree": 0}}, "all methods": {"on_each_member's_sign": {"agree": 0, "disagree": 2}, "on_each_pair's_order": {"agree": 1, "disagree": 0}}, "HSE06-D3(BJ) against r²SCAN+rVV10": {"on_each_member's_sign": {"agree": 2, "disagree": 0}, "on_each_pair's_order": {"agree": 1, "disagree": 0}, "mean_difference": 0.23, "mean_absolute_difference_as_percent_of_the_mean_size": 41.1, "mean_absolute_difference_in_changes_between_members_as_percent_of_their_mean_size": 25.0}, "rev-vdW-DF2 against r²SCAN+rVV10": {"on_each_member's_sign": {"agree": 2, "disagree": 0}, "on_each_pair's_order": {"agree": 1, "disagree": 0}, "mean_difference": 0.235, "mean_absolute_difference_as_percent_of_the_mean_size": 42.0, "mean_absolute_difference_in_changes_between_members_as_percent_of_their_mean_size": 20.8}, "ωB97M-V against r²SCAN+rVV10": {"on_each_member's_sign": {"agree": 2, "disagree": 0}, "on_each_pair's_order": {"agree": 1, "disagree": 0}, "mean_difference": 0.1, "mean_absolute_difference_as_percent_of_the_mean_size": 17.9, "mean_absolute_difference_in_changes_between_members_as_percent_of_their_mean_size": 8.3}, "RPBE against r²SCAN+rVV10": {"on_each_member's_sign": {"agree": 0, "disagree": 2}, "on_each_pair's_order": {"agree": 1, "disagree": 0}, "mean_difference": 1.07, "mean_absolute_difference_as_percent_of_the_mean_size": 191.1, "mean_absolute_difference_in_changes_between_members_as_percent_of_their_mean_size": 41.7}}}, {"quantity": "the adsorption energy, in eV", "methods_and_checks": ["A model of a step in thermal atomic layer etching. Materials and reagents are varied systematically, so this pair needn't be a known or workable etch. A star marks what is bound to the surface. Each gas is the one written molecule, though some would condense or form dimers, as those of Al and Ga do strongly. Plane-wave PAW DFT on slabs in the DFT code, with no zero-point terms. A learned potential proposed the structures, r²SCAN+rVV10 converged them, and any other method is a single point on those. This sort missed our check against the temperatures at which chlorosilanes begin to exchange Cl for F on fluoride powders, which tests only an order. Over 14 cases, the path's highest point over the free reagent in r²SCAN+rVV10 put 16 of 22 like pairs (73%) in the measured order, where the mark was 75% and chance gives 50%. No other reagent or sort of surface was tested. Si(CH₃)₄, which doesn't react, lay above SiCl₄ on 5 of the 5 fluorides that have both values, where the mark was 5 of 6. No single step's measured barrier was found. RPBE has no dispersion term, so can put a state that dispersion binds, as it does a large adsorbed molecule, far too high. The methods' agreement is therefore also counted without it. A search with twice the effort and another seed led DFT to a highest saddle or a product over 0.1 eV lower in 8 of 28 repeated cases (by up to 1.19 eV), and to another sort of outcome in 3. On bare oxides alone, it found a lower one in 4 of 7. "], "members": [{"member": "AlF₃", "note": "F* + HCOOH → HCOO* + HF. Its own record lists a doubt.", "r²SCAN+rVV10": -2.17, "HSE06-D3(BJ)": -2.02, "rev-vdW-DF2": -1.89, "RPBE": -1.16, "ωB97M-V": -2.1}, {"member": "GaF₃", "note": "F* + HCOOH → HCOO* + HF. Its own record lists a doubt.", "r²SCAN+rVV10": -1.96, "HSE06-D3(BJ)": -1.77, "rev-vdW-DF2": -1.64, "RPBE": -0.9, "ωB97M-V": -1.9}], "agreement": {"margin": 0.03, "all methods but RPBE": {"on_each_member's_sign": {"agree": 2, "disagree": 0}, "on_each_pair's_order": {"agree": 1, "disagree": 0}}, "all methods": {"on_each_member's_sign": {"agree": 2, "disagree": 0}, "on_each_pair's_order": {"agree": 1, "disagree": 0}}, "HSE06-D3(BJ) against r²SCAN+rVV10": {"on_each_member's_sign": {"agree": 2, "disagree": 0}, "on_each_pair's_order": {"agree": 1, "disagree": 0}, "mean_difference": 0.17, "mean_absolute_difference_as_percent_of_the_mean_size": 8.2, "mean_absolute_difference_in_changes_between_members_as_percent_of_their_mean_size": 19.0}, "rev-vdW-DF2 against r²SCAN+rVV10": {"on_each_member's_sign": {"agree": 2, "disagree": 0}, "on_each_pair's_order": {"agree": 1, "disagree": 0}, "mean_difference": 0.3, "mean_absolute_difference_as_percent_of_the_mean_size": 14.5, "mean_absolute_difference_in_changes_between_members_as_percent_of_their_mean_size": 19.0}, "ωB97M-V against r²SCAN+rVV10": {"on_each_member's_sign": {"agree": 2, "disagree": 0}, "on_each_pair's_order": {"agree": 1, "disagree": 0}, "mean_difference": 0.065, "mean_absolute_difference_as_percent_of_the_mean_size": 3.1, "mean_absolute_difference_in_changes_between_members_as_percent_of_their_mean_size": 4.8}, "RPBE against r²SCAN+rVV10": {"on_each_member's_sign": {"agree": 2, "disagree": 0}, "on_each_pair's_order": {"agree": 1, "disagree": 0}, "mean_difference": 1.04, "mean_absolute_difference_as_percent_of_the_mean_size": 50.1, "mean_absolute_difference_in_changes_between_members_as_percent_of_their_mean_size": 23.8}}}, {"quantity": "the reaction energy, in eV", "methods_and_checks": ["A model of a step in thermal atomic layer etching. Materials and reagents are varied systematically, so this pair needn't be a known or workable etch. A star marks what is bound to the surface. Each gas is the one written molecule, though some would condense or form dimers, as those of Al and Ga do strongly. Plane-wave PAW DFT on slabs in the DFT code, with no zero-point terms. A learned potential proposed the structures, r²SCAN+rVV10 converged them, and any other method is a single point on those. This sort missed our check against the temperatures at which chlorosilanes begin to exchange Cl for F on fluoride powders, which tests only an order. Over 14 cases, the path's highest point over the free reagent in r²SCAN+rVV10 put 16 of 22 like pairs (73%) in the measured order, where the mark was 75% and chance gives 50%. No other reagent or sort of surface was tested. Si(CH₃)₄, which doesn't react, lay above SiCl₄ on 5 of the 5 fluorides that have both values, where the mark was 5 of 6. No single step's measured barrier was found. RPBE has no dispersion term, so can put a state that dispersion binds, as it does a large adsorbed molecule, far too high. The methods' agreement is therefore also counted without it. A search with twice the effort and another seed led DFT to a highest saddle or a product over 0.1 eV lower in 8 of 28 repeated cases (by up to 1.19 eV), and to another sort of outcome in 3. On bare oxides alone, it found a lower one in 4 of 7. "], "members": [{"member": "AlF₃", "note": "F* + HCOOH → HCOO* + HF. Its own record lists a doubt.", "r²SCAN+rVV10": -1.12, "HSE06-D3(BJ)": -1.06, "rev-vdW-DF2": -0.97, "RPBE": -0.49, "ωB97M-V": -1.13}, {"member": "GaF₃", "note": "F* + HCOOH → HCOO* + HF. Its own record lists a doubt.", "r²SCAN+rVV10": -1.15, "HSE06-D3(BJ)": -1.06, "rev-vdW-DF2": -0.96, "RPBE": -0.44, "ωB97M-V": -1.15}], "agreement": {"margin": 0.03, "all methods but RPBE": {"on_each_member's_sign": {"agree": 2, "disagree": 0}, "on_each_pair's_order": {"agree": 0, "disagree": 0, "too_close_to_tell": 1}}, "all methods": {"on_each_member's_sign": {"agree": 2, "disagree": 0}, "on_each_pair's_order": {"agree": 0, "disagree": 0, "too_close_to_tell": 1}}, "HSE06-D3(BJ) against r²SCAN+rVV10": {"on_each_member's_sign": {"agree": 2, "disagree": 0}, "on_each_pair's_order": {"agree": 0, "disagree": 0, "too_close_to_tell": 1}, "mean_difference": 0.075, "mean_absolute_difference_as_percent_of_the_mean_size": 6.6, "mean_absolute_difference_in_changes_between_members_as_percent_of_their_mean_size": null}, "rev-vdW-DF2 against r²SCAN+rVV10": {"on_each_member's_sign": {"agree": 2, "disagree": 0}, "on_each_pair's_order": {"agree": 0, "disagree": 0, "too_close_to_tell": 1}, "mean_difference": 0.17, "mean_absolute_difference_as_percent_of_the_mean_size": 15.0, "mean_absolute_difference_in_changes_between_members_as_percent_of_their_mean_size": null}, "ωB97M-V against r²SCAN+rVV10": {"on_each_member's_sign": {"agree": 2, "disagree": 0}, "on_each_pair's_order": {"agree": 0, "disagree": 0, "too_close_to_tell": 1}, "mean_difference": -0.005, "mean_absolute_difference_as_percent_of_the_mean_size": 0.4, "mean_absolute_difference_in_changes_between_members_as_percent_of_their_mean_size": null}, "RPBE against r²SCAN+rVV10": {"on_each_member's_sign": {"agree": 2, "disagree": 0}, "on_each_pair's_order": {"agree": 0, "disagree": 0, "too_close_to_tell": 1}, "mean_difference": 0.67, "mean_absolute_difference_as_percent_of_the_mean_size": 59.0, "mean_absolute_difference_in_changes_between_members_as_percent_of_their_mean_size": null}}}]}